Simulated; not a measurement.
{"formula": "Ac2PuO6", "space_group": "Pnnm", "property": "magnetic ground state among collinear orders", "method": {"name": "r²SCAN+U (U = 1 eV on Pu)", "program": "dft", "known_error": "Our tests don't give its error for the magnetic order of a compound of Np or Pu, and it can choose the wrong order, or give one to a crystal that really has none."}, "notes": ["The moments are spins alone, and a site's is that within a sphere whose radius is about 0.4 of its atom's shortest bond.", "A label such as O1 counts that element's sites, in the structure's order.", "The values with spin–orbit coupling rest on a further run, with no atom moved and the spins started along c. All the others leave it out. A small change in an actinide's spin doesn't show that the coupling matters little.", "The moments on plutonium are the spins alone, without the orbital moment, which opposes the spin and is usually as large or larger. The real moments on plutonium, and their order, may be quite different, or they may vanish."], "caution": "Some of these results are doubtful; see the notes after them.", "structure": {"cell": {"a": 6.064, "b": 6.173, "c": 9.641}, "sites": [["Ac", "4e", 0, 0, 0.28], ["Pu", "2c", 0, 0.5, 0], ["O", "4g", 0.2798, 0.3391, 0], ["O", "8h", 0.1515, 0.6909, 0.1562]], "relaxed_in": "r²SCAN+U (U = 1 eV on Pu)", "starting_structure": "a calculated one from the Alexandria database"}, "values": {"magnetic_order": "ferromagnetic", "kind_of_order_is_decided_in_this_method": false, "net_moment_μB_per_formula_unit": 2.0, "magnetisation_T": 0.13, "site_moments_μB": {"Pu": 2.03, "O1": -0.13, "O2": -0.05}, "with_spin_orbit": {"sizes_of_spin_moments_μB": {"Pu": 1.85}, "net_spin_moment_μB_per_formula_unit": 1.88}, "without_it_on_the_same_k_points": {"sizes_of_spin_moments_μB": {"Pu": 2.03}, "net_spin_moment_μB_per_formula_unit": 2.0}, "list_of_orders": [{"order": "spins opposed in none of the Pu–Pu pairs at 6.06 Å, all at 6.17 Å and half at 6.48 Å", "energy_meV_per_magnetic_atom": -0.2}, {"order": "spins opposed in all of the Pu–Pu pairs at 6.06 Å, all at 6.17 Å and half at 6.48 Å", "energy_meV_per_magnetic_atom": -0.1}, {"order": "parallel spins", "energy_meV_per_magnetic_atom": 0}, {"order": "spins opposed in none of the Pu–Pu pairs at 6.06 Å, none at 6.17 Å and half at 6.48 Å", "energy_meV_per_magnetic_atom": 0.2}]}, "ground_state": {"method": "r²SCAN+U", "program": "dft", "energy_above_hull_meV_per_atom": 81}, "notes_on_the_results": {"notes": ["By their coarse meshes of k-points, the list's energies can be several meV off.", "The lowest orders that were compared lie within 1 meV per magnetic atom of each other, so in this method the crystal would order only below about 10 K, if at all, unless other pairs of spins couple more strongly.", "The magnetic order is undecided, since the lowest states are too close to rank with confidence. One of them has opposed spins and no net moment, and the values are for another.", "No state is clearly lower than this one, of those found from seven collinear starts. The list's distances and energies, per Pu, are from rougher runs with fewer k-points, on the structure relaxed from parallel spins. With the full k-points, and relaxed only where that promised a gain, the best other state lies 0.2 meV per Pu lower. That is so slight that parallel spins are shown by convention. The gap depends on the order: in r²SCAN+U and on the same k-points, another state, with opposed spins and no net moment, has a gap that is 0.13 eV wider. In the rougher runs, an opposed order at −0.1 meV per Pu has a gap in r²SCAN+U that is 0.20 eV wider than parallel spins'. The list leaves out further states, from +0.3 up.", "The electrons with a U may settle in several states, and this is the lowest that a search found in this cell."]}}